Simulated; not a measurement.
{"formula": "InAl2Ge2", "space_group": "P-3m1", "property": "electric field gradients and quadrupole couplings", "method": {"name": "r²SCAN", "program": "dft", "known_error": "In our tests on 74 crystals, 83 quadrupole couplings of various elements lay typically 10% from the measured ones, and within 25% four times in five, though small ones can be far off."}, "notes": ["The gradients are for atoms at rest. Vzz is the tensor's principal value of largest size. A coupling is the size of eQVzz/h, for the isotope's tabulated quadrupole moment Q (Stone, IAEA, INDC(NDS)-0833, 2021).", "Spin–orbit coupling is left out, which can move the gradients at and beside In. In our tests it moved some heavy elements' by next to nothing, and Bi's in Bi₂Se₃ by over half."], "caution": "Some of these results are doubtful; see the notes after them.", "structure": {"cell": {"a": 4.144, "c": 7.183}, "sites": [["In", "1a", 0, 0, 0], ["Al", "2d", "1/3", "2/3", 0.3804], ["Ge", "2d", "1/3", "2/3", 0.7478]], "relaxed_in": "r²SCAN", "starting_structure": "a calculated one from the Alexandria database"}, "values": {"sites": {"In": {"Vzz_1e21_V_per_m2": 0.55, "asymmetry": 0.0, "isotope": "115In", "quadrupole_coupling_size_MHz": 10.4, "highest_NQR_line_MHz": 1.73}, "Al": {"Vzz_1e21_V_per_m2": 0.87, "asymmetry": 0.0, "Vzz_axis": "along c (towards a neighbouring Ge)", "isotope": "27Al", "quadrupole_coupling_size_MHz": 3.09, "highest_NQR_line_MHz": 0.928}, "Ge": {"Vzz_1e21_V_per_m2": 4.29, "asymmetry": 0.0, "isotope": "73Ge", "quadrupole_coupling_size_MHz": 20.3, "highest_NQR_line_MHz": 3.39}}}, "ground_state": {"method": "r²SCAN", "program": "dft", "energy_above_hull_meV_per_atom": 52, "magnetic_order": "none"}, "notes_on_the_results": {"notes": ["By Löwdin's projections, Al's p orbital along the axis of Vzz holds 0.58 electrons, and the two across it 0.61 each on average. These counts move charge from anions to cations, so they compare only between sites with like neighbours, and to about 0.03 electron. In our tests an imbalance of under 0.2 electron followed the gradient poorly.", "At In and Ge, a coarser mesh of k-points may change the gradient by up to a quarter, or by 0.04 × 10²¹ V/m² where it is small."]}, "run_times": {"this_property": ["r²SCAN single point with electric field gradients (5 atoms, 4,500 k-points): 9 s on 16 vCPUs (AMD EPYC).", "r²SCAN single point with electric field gradients (5 atoms, 2,025 k-points): 10 s on 4 vCPUs (AMD EPYC).", "r²SCAN single point (5 atoms, 972 k-points): 10 s on 4 vCPUs (AMD EPYC).", "Together these used 3.7 vCPU-minutes."]}}